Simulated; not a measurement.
{"formula": "Pt4Cu3Al", "space_group": "I4/mmm", "property": "relaxed structure and formation energy", "method": {"name": "r²SCAN", "program": "our DFT code", "known_error": "On alloys and other crystals with few anions or none in our tests, it missed measured formation enthalpies by 0.05 eV per atom and volumes by 1.5% on average. Its competing phases and elements may have used one too. Put on one zero, their energies agreed within 0.13 meV per atom in nine of ten, but about one magnetic run in fifty ended in another state."}, "notes": ["A learned potential took the relaxation's first steps, and DFT finished it. No distortion of lower symmetry was looked for, except any that an order of spins or orbitals brings, so the crystal may be unstable against one.", "The values with spin–orbit coupling rest on a further run, with no atom moved. All the others leave it out. In our tests on six compounds, our DFT code and VASP differed by 0.01 eV per atom on average in the coupling's effect on the formation energy.", "The hull is built from a list of measured and predicted phases of these elements, in the same method. Most of those were relaxed by a learned potential and then loosely by DFT, which in a few left the potential's cell as it was.", "In our tests the cohesive energies of 22 transition metals missed by 0.4 eV per atom on average, and a compound carries its elements' errors in proportion.", "The states at the Fermi level are averaged over about 0.1 eV.", "A label such as Cu1 counts that element's sites, in the structure's order.", "The formation energy is relative to fcc Pt, fcc Cu and fcc Al.", "Our list of phases has no other structure of this formula, so none was compared."], "structure": {"cell": {"a": 3.98, "c": 13.728}, "sites": [["Pt", "8g", 0, 0.5, 0.1233], ["Cu", "2a", 0, 0, 0], ["Cu", "4e", 0, 0, 0.249], ["Al", "2b", 0, 0, 0.5]], "relaxed_in": "r²SCAN", "before_relaxation": {"source": "a calculated one from the Alexandria database", "space_group": "I4/mmm", "cell": {"a": 4.01, "c": 13.94}, "sites": [["Pt", "8g", 0, 0.5, 0.123], ["Cu", "2a", 0, 0, 0], ["Cu", "4e", 0, 0, 0.2489], ["Al", "2b", 0, 0, 0.5]]}}, "values": {"formation_energy_eV_per_atom": -0.48, "energy_above_hull_meV_per_atom": 0, "cohesive_energy_eV_per_atom": 5.23, "band_gap_eV": 0.0, "states_at_fermi_level_per_eV_per_atom": 0.37, "unenhanced_sommerfeld_coefficient_mJ_per_K2_per_mol_of_atoms": 0.87, "density_g_per_cm3": 15.25, "volume_Å3_per_atom": 13.59, "magnetic_order": "none", "formation_energy_with_spin_orbit_eV_per_atom": -0.456, "band_gap_with_spin_orbit_eV": 0.0, "states_at_fermi_level_with_spin_orbit_per_eV_per_atom": 0.38, "dimensions_of_bonding": 3, "is_polar": false, "nearest_neighbours_Å": {"Pt–Al": 2.61, "Pt–Cu": 2.61}, "neighbours": {"Pt": "6 Cu (2 at 2.61, 2 at 2.63 and 2 at 2.65 Å), 2 Al at 2.61 Å and 4 Pt at 2.81 Å [cuboctahedron]", "Cu1": "8 Pt at 2.61 Å and 4 Al at 2.81 Å [cuboctahedron]", "Cu2": "8 Pt (4 at 2.63 and 4 at 2.65 Å) and 4 Cu at 2.81 Å [cuboctahedron]", "Al": "8 Pt at 2.61 Å and 4 Cu at 2.81 Å [cuboctahedron]"}, "shortest_distances_of_other_pairs_Å": {"Al–Al": 3.98}, "lowest_mixture_of_other_formulas": [{"formula": "Pt3Cu2Al", "space_group": "Cmmm", "share_of_atoms": 0.75, "formation_energy_eV_per_atom": -0.572, "structure_is_from": "Alexandria"}, {"formula": "PtCu", "space_group": "R-3m", "share_of_atoms": 0.25, "formation_energy_eV_per_atom": -0.184, "structure_is_from": "the Materials Project"}], "energy_above_that_mixture_meV_per_atom": -4}, "notes_on_the_results": {"notes": ["The relaxed crystal is itself among the listed phases, one from Alexandria.", "No lower state came from starting with parallel spins."]}, "run_times": {"relaxation_and_ground_state": ["The learned potential PET-MAD, first guess at the structure, which DFT may not use (8 atoms): 13 s on 4 vCPUs (AMD EPYC).", "Our DFT code, r²SCAN single point, 4 runs (8 atoms): from 6 s (100 k-points, spin-polarised) to 24 s (400 k-points, spin-polarised, light settings) on 4 vCPUs, summing to 46 s.", "Our DFT code, r²SCAN single point (8 atoms, 400 k-points, spin-polarised, light settings): 3 s on 16 vCPUs (AMD EPYC).", "Our DFT code, r²SCAN relaxation (8 atoms, 400 k-points, 6 steps): 11 s on 4 vCPUs (AMD EPYC).", "Our DFT code, r²SCAN single point with band energies (8 atoms, 400 k-points, bands at 184 k-points): 13 s on 4 vCPUs (AMD EPYC).", "Our DFT code, r²SCAN single point with density of states (8 atoms, 243 k-points, 1,944-point k-mesh for the density of states): 8 s on 4 vCPUs (AMD EPYC 9R45).", "Our DFT code, r²SCAN+SOC single point with density of states (8 atoms, 243 k-points, 1,944-point k-mesh for the density of states): 11 s on 16 vCPUs (AMD EPYC).", "Together these used 9.8 vCPU-minutes."]}}